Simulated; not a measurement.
{"material": "BaTiO₃/LaSc₀.₂₅In₀.₇₅O₃ on BaTiO₃(001)", "family": "junctions of perovskite oxides", "design": {"substrate": "BaTiO3", "face": "001", "first": "BaTiO3", "second": "LaSc0.25In0.75O3"}, "junction": "BaTiO₃/LaSc₀.₂₅In₀.₇₅O₃ on BaTiO₃(001)", "structure": "perovskite", "substrate": "BaTiO₃", "face": "(001)", "method": {"program": "dft", "version": "0.2.0 for most permittivities and relaxations of superlattices", "settings": "PAW at 520 eV. Each layer is relaxed in r²SCAN as a strained bulk crystal. Its band edges are those of a dielectric-dependent hybrid, which is PBE0 with its share of exact exchange set once to the inverse of the layer's electronic permittivity in r²SCAN. r²SCAN adds the shifts from a finer k-mesh and from spin–orbit coupling. The potentials at the atoms of an r²SCAN superlattice line up the two layers, whose middles are held while the interfaces relax, and the barriers are the mean of its two interfaces'."}, "check_against_measurements": {"summary": "The barrier for holes was compared with five measured junctions (Schafranek et al., 2011; Treske et al., 2015; Baniecki et al., 2017; Kim et al., 2019; Hoffmann et al., 2026), which are too few for a verdict. Two of the five are photoemission values that their authors think 0.3 and 0.4 eV too small, and two more junctions were left out since laboratories disagree. Its mean error was 0.58 eV in a value, more than the measured values' mean size of 0.34 eV, and 0.43 eV in a change between two junctions, which beats predicting no change (0.73 eV) only through one of the five. Two barriers calculated as 1.1 eV were measured as 0.16 and 0.30 eV, and one calculated as −0.54 eV as 0.15 eV. HSE06, which hadn't been chosen beforehand, did better on the same five, with 0.37 eV in a value and 0.16 eV in a change. The barrier for electrons did worse than predicting no change, with a mean error of 1.2 eV on six junctions, whose values were derived from valence offsets and gaps, or from tunnelling fits that their authors call underestimates (Kim et al., 2017 and 2019; Cho et al., 2021). Alloys and the gaps are unchecked.", "properties": {"barrier for holes": {"bar": "missed, with too few cases, an error in a change of 0.43 eV, against a bar of 0.35 and 0.73 for predicting no change, and an error in a value of 0.58 eV, against a bar of 0.17", "least_change_taken_as_resolved": "0.75 eV"}}, "failed": {"barrier for electrons": "an error in a change of 0.83 eV, against a bar of 0.13 and 0.27 for predicting no change"}}, "warnings": "An alloy is one small ordered cell, the interfaces are undoped, and the atoms don't vibrate. Whether a layer could be grown, or would relax its strain, separate or take another structure, is untested. Each bulk layer keeps a centre of inversion, so a ferroelectric is calculated unpolarised. The superlattice's free planes can polarise. In five junctions with a titanate, barring their moves in the plane changed the r²SCAN line-up by up to 0.05 eV. Relaxed in the DFT code's r²SCAN, eleven alloys' lattice constants lay from 0.1% below to 0.8% above the interpolated ones, so an alloy's strains can be out by that much. Two B cations in equal amounts are in rock-salt order, whose gap may be far from a random alloy's. The layers share an AO plane at one interface and a BO₂ plane at the other, and the barriers are the mean of the two. Those planes leave no charge even where the cations' valences differ, so any electron gas is left out.", "definitions": "The barrier for electrons is the second layer's conduction edge less the first's, and that for holes is the first's valence edge less the second's. Of the four methods, the last is the result, and the only one that the check against measurements speaks of. The substrate only sets the lattice in the plane. Strain is positive under tension, against a lattice that in an alloy is interpolated linearly between calculated ones.", "barriers_from_the_first_layer_into_the_second_eV": {"r²SCAN": {"electrons": 2.296, "holes": -0.305}, "HSE06": {"electrons": 2.175, "holes": -0.355}, "dielectric-dependent hybrid": {"electrons": 2.34, "holes": -0.018}, "that hybrid with spin–orbit coupling": {"electrons": 2.355, "holes": -0.017}}, "calculated_alignment": "between straddling and staggered, as one barrier is under 0.1 eV", "layers": [{"material": "BaTiO₃", "is_an_ordered_model_of_an_alloy": false, "strains_along_the_cell_vectors_in_the_plane_percent": [0.0, 0.0], "principal_strains_in_the_plane_percent": [0.0, 0.0], "strain_along_the_growth_percent": -0.01, "mean_bonds_A": {"Ti–O": 1.997}, "mean_B_O_B_angles_degrees": {"in the plane": 180.0, "across the plane": 180.0}, "electronic_permittivity_r2scan": 6.04, "share_of_exact_exchange": 0.165, "orbitals_of_the_edges_r2scan": {"valence": {"O 2p": 1.0}, "conduction": {"Ti 3d": 1.0}}, "gap_eV": {"r²SCAN": 2.173, "HSE06": 3.222, "dielectric-dependent hybrid": 3.203, "that hybrid with spin–orbit coupling": 3.187}, "structure_before_relaxing_A": {"symbols": ["O", "O", "O", "O", "O", "O", "O", "O", "O", "O", "O", "O", "Ti", "Ti", "Ti", "Ti", "Ba", "Ba", "Ba", "Ba"], "cell": [[5.649, 0.0, 0.0], [0.0, 5.649, 0.0], [0.0, 0.0, 7.988]], "positions": [[1.271025, 1.553475, -0.199722], [4.095525, 1.271025, 0.199722], [1.553475, 4.377975, -0.199722], [4.377975, 4.095525, 0.199722], [0.282418, 0.0, 1.997], [2.542082, 2.8245, 1.997], [1.271025, 1.553475, 4.193722], [4.095525, 1.271025, 3.794278], [1.553475, 4.377975, 4.193722], [4.377975, 4.095525, 3.794278], [-0.282418, 0.0, 5.991], [3.106918, 2.8245, 5.991], [0.0, 0.0, 0.0], [2.8245, 2.8245, 0.0], [0.0, 0.0, 3.994], [2.8245, 2.8245, 3.994], [2.8245, 0.0, 1.997], [0.0, 2.8245, 1.997], [2.8245, 0.0, 5.991], [0.0, 2.8245, 5.991]]}, "structure_after_relaxing_A": {"symbols": ["O", "O", "O", "O", "O", "O", "O", "O", "O", "O", "O", "O", "Ti", "Ti", "Ti", "Ti", "Ba", "Ba", "Ba", "Ba"], "cell": [[5.649, 0.0, 0.0], [0.0, 5.649, 0.0], [0.0, 0.0, 7.987592]], "positions": [[1.412402, 1.412211, 7.987475], [4.236902, 1.412289, 0.000116], [1.412098, 4.236711, 7.987475], [4.236598, 4.236789, 0.000116], [0.000198, -4.3e-05, 1.996898], [2.824302, 2.824457, 1.996898], [1.412402, 1.412211, 3.993912], [4.236902, 1.412289, 3.99368], [1.412098, 4.236711, 3.993912], [4.236598, 4.236789, 3.99368], [5.648802, 4.3e-05, 5.990694], [2.824698, 2.824543, 5.990694], [0.0, 0.0, -0.0], [2.8245, 2.8245, -0.0], [-0.0, 0.0, 3.993796], [2.8245, 2.8245, 3.993796], [2.824537, -9e-06, 1.996898], [-3.7e-05, 2.824491, 1.996898], [2.824463, 9e-06, 5.990694], [3.7e-05, 2.824509, 5.990694]]}}, {"material": "LaSc₀.₂₅In₀.₇₅O₃", "is_an_ordered_model_of_an_alloy": true, "strains_along_the_cell_vectors_in_the_plane_percent": [-2.8, -2.8], "principal_strains_in_the_plane_percent": [-2.8, -2.8], "strain_along_the_growth_percent": 3.1, "mean_bonds_A": {"In–O": 2.147, "Sc–O": 2.091}, "mean_B_O_B_angles_degrees": {"in the plane": 144.5, "across the plane": 147.8}, "electronic_permittivity_r2scan": 4.48, "share_of_exact_exchange": 0.223, "orbitals_of_the_edges_r2scan": {"valence": {"O 2p": 0.916, "In 4d": 0.064, "La 5d": 0.009, "La 4f": 0.007}, "conduction": {"O 2s": 0.237, "O 2p": 0.144, "In 5s": 0.295, "Sc 4s": 0.015, "Sc 3d": 0.006, "La 5s": 0.022, "La 6s": 0.226, "La 5d": 0.009, "La 4f": 0.041}}, "gap_eV": {"r²SCAN": 4.163, "HSE06": 5.042, "dielectric-dependent hybrid": 5.525, "that hybrid with spin–orbit coupling": 5.525}, "structure_before_relaxing_A": {"symbols": ["O", "O", "O", "O", "O", "O", "O", "O", "O", "O", "O", "O", "In", "In", "In", "Sc", "La", "La", "La", "La"], "cell": [[5.649, 0.0, 0.0], [0.0, 5.649, 0.0], [0.0, 0.0, 8.361501]], "positions": [[1.271025, 1.553475, -0.209022], [4.095525, 1.271025, 0.209022], [1.553475, 4.377975, -0.209022], [4.377975, 4.095525, 0.209022], [0.28247, 0.0, 2.090375], [2.54203, 2.8245, 2.090375], [1.271025, 1.553475, 4.389773], [4.095525, 1.271025, 3.971728], [1.553475, 4.377975, 4.389773], [4.377975, 4.095525, 3.971728], [-0.28247, 0.0, 6.271126], [3.10697, 2.8245, 6.271126], [0.0, 0.0, 0.0], [2.8245, 2.8245, 0.0], [0.0, 0.0, 4.18075], [2.8245, 2.8245, 4.18075], [2.8245, 0.0, 2.090375], [0.0, 2.8245, 2.090375], [2.8245, 0.0, 6.271126], [0.0, 2.8245, 6.271126]]}, "structure_after_relaxing_A": {"symbols": ["O", "O", "O", "O", "O", "O", "O", "O", "O", "O", "O", "O", "In", "In", "In", "Sc", "La", "La", "La", "La"], "cell": [[5.649, 0.0, 0.0], [0.0, 5.649, 0.0], [0.009659, -0.014519, 8.474757]], "positions": [[1.131979, 1.68703, 7.940261], [3.943669, 1.125976, 0.522886], [1.71499, 4.508506, 7.951871], [4.52668, 3.947451, 0.534496], [0.592579, 0.181396, 2.11951], [2.251454, 3.001976, 2.169799], [1.163816, 1.700897, 4.701606], [3.943322, 1.15037, 3.758661], [1.715337, 4.484111, 4.716096], [4.494843, 3.933585, 3.773151], [5.06608, -0.195915, 6.355247], [3.407205, 2.632505, 6.304959], [-0.0, 0.0, -0.0], [2.8245, 2.8245, -0.0], [0.00483, -0.007259, 4.237379], [2.82933, 2.817241, 4.237379], [2.907885, -0.250378, 2.142689], [-0.071559, 2.57573, 2.149961], [2.750774, 0.235859, 6.332068], [0.081218, 3.058751, 6.324796]]}}], "superlattice": {"thicknesses_A": {"BaTiO₃": 22.0, "LaSc₀.₂₅In₀.₇₅O₃": 27.5}, "atoms_held": [1, 3, 6, 8, 11, 14, 17, 20, 23, 26, 29, 31, 34, 36, 39, 42, 45, 48, 51, 53, 56, 59, 63, 66, 70, 73, 76, 79, 82, 85, 89, 92, 95, 98, 102, 105, 108, 111, 115, 118], "structure_before_relaxing_A": {"symbols": ["O", "O", "O", "O", "O", "O", "O", "O", "O", "O", "O", "O", "O", "O", "O", "O", "O", "O", "O", "O", "O", "O", "O", "O", "O", "O", "O", "O", "O", "O", "O", "O", "O", "Ti", "Ti", "Ti", "Ti", "Ti", "Ti", "Ti", "Ti", "Ti", "Ti", "Ti", "Ba", "Ba", "Ba", "Ba", "Ba", "Ba", "Ba", "Ba", "Ba", "Ba", "Ba", "O", "O", "O", "O", "O", "O", "O", "O", "O", "O", "O", "O", "O", "O", "O", "O", "O", "O", "O", "O", "O", "O", "O", "O", "O", "O", "O", "O", "O", "O", "O", "O", "O", "O", "O", "O", "O", "O", "O", "In", "In", "In", "In", "In", "In", "In", "In", "In", "In", "Sc", "Sc", "Sc", "La", "La", "La", "La", "La", "La", "La", "La", "La", "La", "La", "La", "La"], "cell": [[5.649, 0.0, 0.0], [0.0, 5.649, 0.0], [0.031392, -0.047187, 49.508838]], "positions": [[1.443794, 1.365024, 49.508721], [1.412402, 1.412211, 7.987475], [1.412402, 1.412211, 15.975067], [4.236902, 1.412289, 7.987708], [4.236902, 1.412289, 15.9753], [1.44349, 4.189524, 49.508721], [1.412098, 4.236711, 7.987475], [1.412098, 4.236711, 15.975067], [4.236598, 4.236789, 7.987708], [4.236598, 4.236789, 15.9753], [5.649198, -4.3e-05, 1.996898], [5.649198, -4.3e-05, 9.98449], [5.649198, -4.3e-05, 17.972082], [2.824302, 2.824457, 1.996898], [2.824302, 2.824457, 9.98449], [2.824302, 2.824457, 17.972082], [1.412402, 1.412211, 3.993912], [1.412402, 1.412211, 11.981504], [1.412402, 1.412211, 19.969096], [4.236902, 1.412289, 3.99368], [4.236902, 1.412289, 11.981272], [4.236902, 1.412289, 19.968864], [1.412098, 4.236711, 3.993912], [1.412098, 4.236711, 11.981504], [1.412098, 4.236711, 19.969096], [4.236598, 4.236789, 3.99368], [4.236598, 4.236789, 11.981272], [4.236598, 4.236789, 19.968864], [5.648802, 4.3e-05, 5.990694], [5.648802, 4.3e-05, 13.978286], [2.824698, 2.824543, 5.990694], [2.824698, 2.824543, 13.978286], [2.824698, 2.824543, 21.965878], [-0.0, -0.0, 0.0], [5.649, -0.0, 7.987592], [5.649, -0.0, 15.975184], [2.8245, 2.8245, 7.987592], [2.8245, 2.8245, 15.975184], [5.649, -0.0, 3.993796], [5.649, -0.0, 11.981388], [5.649, -0.0, 19.96898], [2.8245, 2.8245, 3.993796], [2.8245, 2.8245, 11.981388], [2.8245, 2.8245, 19.96898], [2.824537, -9e-06, 1.996898], [2.824537, -9e-06, 9.98449], [2.824537, -9e-06, 17.972082], [5.648963, 2.824491, 1.996898], [5.648963, 2.824491, 9.98449], [5.648963, 2.824491, 17.972082], [2.824463, 9e-06, 5.990694], [2.824463, 9e-06, 13.978286], [5.649037, 2.824509, 5.990694], [5.649037, 2.824509, 13.978286], [5.649037, 2.824509, 21.965878], [1.124735, 1.697919, 23.550071], [1.134394, 1.6834, 32.024828], [1.144053, 1.668881, 40.499585], [3.946084, 1.122346, 24.607453], [3.955743, 1.107827, 33.08221], [3.965402, 1.093308, 41.556967], [3.943669, 1.125976, 0.522886], [1.707746, 4.519395, 23.561681], [1.717405, 4.504876, 32.036438], [1.727064, 4.490357, 40.511195], [4.529095, 3.943821, 24.619063], [4.538754, 3.929302, 33.09382], [4.548413, 3.914783, 41.568577], [4.52668, 3.947451, 0.534496], [0.594994, 0.177766, 26.204077], [0.604653, 0.163247, 34.678834], [0.614312, 0.148728, 43.153591], [2.253869, 2.998346, 26.254366], [2.263528, 2.983827, 34.729123], [2.273187, 2.969308, 43.20388], [1.166231, 1.697267, 28.786173], [1.17589, 1.682748, 37.26093], [1.185549, 1.668229, 45.735687], [3.945737, 1.14674, 27.843228], [3.955396, 1.132221, 36.317985], [3.965055, 1.117702, 44.792742], [1.717752, 4.480481, 28.800663], [1.727411, 4.465962, 37.27542], [1.73707, 4.451443, 45.750177], [4.497258, 3.929955, 27.857718], [4.506917, 3.915436, 36.332475], [4.516576, 3.900917, 44.807232], [5.058836, 5.463974, 21.965057], [5.068495, 5.449455, 30.439814], [5.078154, 5.434936, 38.914571], [5.087813, 5.420417, 47.389328], [3.40962, 2.628875, 30.389526], [3.419279, 2.614356, 38.864283], [3.428938, 2.599837, 47.33904], [5.651415, -0.00363, 24.084567], [5.661074, -0.018149, 32.559324], [5.670733, -0.032668, 41.034081], [2.826915, 2.82087, 24.084567], [2.836574, 2.806351, 32.559324], [2.846233, 2.791832, 41.034081], [2.8245, 2.8245, -0.0], [5.656245, -0.010889, 28.321946], [5.665904, -0.025408, 36.796703], [5.675563, -0.039927, 45.27146], [2.831745, 2.813611, 28.321946], [2.841404, 2.799092, 36.796703], [2.851063, 2.784573, 45.27146], [2.9103, 5.394992, 26.227256], [2.919959, 5.380473, 34.702013], [2.929618, 5.365954, 43.17677], [5.579856, 2.5721, 26.234528], [5.589515, 2.557581, 34.709285], [5.599174, 2.543062, 43.184042], [2.74353, 0.246748, 21.941878], [2.753189, 0.232229, 30.416635], [2.762848, 0.21771, 38.891392], [2.772507, 0.203191, 47.366149], [0.083633, 3.055121, 30.409363], [0.093292, 3.040602, 38.88412], [0.102951, 3.026083, 47.358877]]}, "structure_after_relaxing_A": {"symbols": ["O", "O", "O", "O", "O", "O", "O", "O", "O", "O", "O", "O", "O", "O", "O", "O", "O", "O", "O", "O", "O", "O", "O", "O", "O", "O", "O", "O", "O", "O", "O", "O", "O", "Ti", "Ti", "Ti", "Ti", "Ti", "Ti", "Ti", "Ti", "Ti", "Ti", "Ti", "Ba", "Ba", "Ba", "Ba", "Ba", "Ba", "Ba", "Ba", "Ba", "Ba", "Ba", "O", "O", "O", "O", "O", "O", "O", "O", "O", "O", "O", "O", "O", "O", "O", "O", "O", "O", "O", "O", "O", "O", "O", "O", "O", "O", "O", "O", "O", "O", "O", "O", "O", "O", "O", "O", "O", "O", "O", "In", "In", "In", "In", "In", "In", "In", "In", "In", "In", "Sc", "Sc", "Sc", "La", "La", "La", "La", "La", "La", "La", "La", "La", "La", "La", "La", "La"], "cell": [[5.649, 0.0, 0.0], [0.0, 5.649, 0.0], [0.031392, -0.047187, 49.508838]], "positions": [[1.222014, 1.478944, 49.045332], [1.412402, 1.412211, 7.987475], [1.347269, 1.3966, 15.976024], [4.236902, 1.412289, 7.987708], [4.178023, 1.437874, 15.996778], [1.54023, 4.442857, 49.044175], [1.412098, 4.236711, 7.987475], [1.352459, 4.258519, 15.96554], [4.236598, 4.236789, 7.987708], [4.17542, 4.219989, 15.991805], [5.766536, 0.005692, 1.925469], [5.649198, -4.3e-05, 9.98449], [5.661418, -0.023794, 17.97877], [2.730812, 2.802066, 2.068181], [2.824302, 2.824457, 9.98449], [2.754711, 2.827374, 17.97366], [1.401747, 1.344067, 4.01984], [1.412402, 1.412211, 11.981504], [1.404008, 1.333636, 20.080777], [4.274165, 1.349463, 3.953262], [4.236902, 1.412289, 11.981272], [4.239692, 1.383743, 19.877457], [1.412522, 4.184441, 4.018797], [1.412098, 4.236711, 11.981504], [1.45422, 4.239396, 20.114388], [4.215245, 4.189043, 3.955652], [4.236598, 4.236789, 11.981272], [4.1783, 4.234925, 19.947946], [5.638844, -0.0133, 5.98898], [5.648802, 4.3e-05, 13.978286], [2.834279, 2.809041, 6.00748], [2.824698, 2.824543, 13.978286], [2.980349, 2.640466, 21.874825], [-0.083077, 0.033857, -0.090529], [5.649, 0.0, 7.987592], [5.747064, 0.003813, 15.977213], [2.8245, 2.8245, 7.987592], [2.916126, 2.832183, 15.982706], [5.669143, 0.09265, 3.989103], [5.649, 0.0, 11.981388], [5.614524, 0.114415, 19.986805], [2.8094, 2.925393, 3.976099], [2.8245, 2.8245, 11.981388], [2.845447, 2.945391, 19.993923], [2.829766, 0.004612, 1.99068], [2.824537, -9e-06, 9.98449], [2.824757, 0.025364, 17.961005], [5.635494, 2.829196, 1.994894], [5.648963, 2.824491, 9.98449], [5.662711, 2.849513, 17.975941], [2.831084, 0.015148, 6.000064], [2.824463, 9e-06, 13.978286], [5.644143, 2.838599, 6.000068], [5.649037, 2.824509, 13.978286], [5.67443, 2.904826, 22.018129], [1.076109, 1.744539, 23.965293], [1.134394, 1.6834, 32.024828], [1.144915, 1.67049, 40.500104], [3.919093, 1.04016, 24.377982], [3.955743, 1.107827, 33.08221], [3.970699, 1.104448, 41.571445], [4.133646, 1.201339, 0.009034], [1.855885, 4.613689, 23.633733], [1.717405, 4.504876, 32.036438], [1.72551, 4.493798, 40.512207], [4.559192, 3.911927, 24.577242], [4.538754, 3.929302, 33.09382], [4.541953, 3.92485, 41.583406], [4.49494, 4.133058, 0.013209], [0.585441, 0.105856, 26.247352], [0.604653, 0.163247, 34.678834], [0.612641, 0.153574, 43.152601], [2.314373, 3.030195, 26.289609], [2.263528, 2.983827, 34.729123], [2.268788, 2.974572, 43.196643], [1.183502, 1.695323, 28.771298], [1.17589, 1.682748, 37.26093], [1.154856, 1.693556, 45.723682], [3.96164, 1.145068, 27.804638], [3.955396, 1.132221, 36.317985], [3.945315, 1.096933, 44.825093], [1.728655, 4.469752, 28.833856], [1.727411, 4.465962, 37.27542], [1.754619, 4.474463, 45.747195], [4.526859, 3.917406, 27.875174], [4.506917, 3.915436, 36.332475], [4.530706, 3.888109, 44.848465], [5.329674, 5.652438, 21.897163], [5.071025, 5.452836, 30.445951], [5.078154, 5.434936, 38.914571], [5.205644, 5.496592, 47.403411], [3.426476, 2.618862, 30.397541], [3.419279, 2.614356, 38.864283], [3.343929, 2.640693, 47.282268], [5.720042, -0.051252, 24.124408], [5.661074, -0.018149, 32.559324], [5.668862, -0.029187, 41.03291], [2.816765, 2.809274, 24.146339], [2.836574, 2.806351, 32.559324], [2.846126, 2.795836, 41.030998], [2.822692, 2.871397, -0.106297], [5.663383, -0.018113, 28.338588], [5.665904, -0.025408, 36.796703], [5.690585, -0.039018, 45.265925], [2.866109, 2.82335, 28.335368], [2.841404, 2.799092, 36.796703], [2.823068, 2.783639, 45.256332], [2.931181, 5.414017, 26.182569], [2.919959, 5.380473, 34.702013], [2.929608, 5.370392, 43.181782], [5.645859, 2.555247, 26.235007], [5.589515, 2.557581, 34.709285], [5.592458, 2.545905, 43.19474], [2.857896, 0.160886, 21.940879], [2.757114, 0.231557, 30.421325], [2.762848, 0.21771, 38.891392], [2.80693, 0.168731, 47.384451], [0.100488, 3.055603, 30.399553], [0.093292, 3.040602, 38.88412], [0.049021, 2.993502, 47.384638]]}}, "run_times": ["r²SCAN relaxation of a strained layer in the DFT code, 4 runs (20 atoms): 22 to 82 s each on 16 vCPUs (AMD EPYC, Intel Xeon).", "r²SCAN bands and permittivity of a strained layer in the DFT code, 2 runs (20 atoms): 103 to 106 s each on 16 vCPUs (AMD EPYC, Intel Xeon).", "r²SCAN, HSE06, dielectric-dependent hybrid and spin–orbit levels of a strained layer in the DFT code, 2 runs (20 atoms): 122 to 288 s each on 16 vCPUs (AMD EPYC, Intel Xeon).", "r²SCAN relaxation of the superlattice (120 atoms): 284 s on 16 vCPUs (Intel Xeon)."]}